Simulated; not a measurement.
{"property": "hyperfine couplings of a paramagnetic defect, as ESR and ENDOR would see them", "host": "tetragonal SrTiO₃", "formula": "SrTiO3", "defect": "Ru on a site of Ti", "symbol": "Ru_Ti", "charge": 2, "spin_S": "1", "method": "Every coupling is calculated by DFT, and not measured, in the plane-wave PAW program VASP 6.6.1 (a patched build), with the tensors as in Szász, Hornos, Marsman and Gali (Phys. Rev. B 88, 075202). Each is under its method's name: the screened hybrid HSE06; DD-PBE0, an unscreened hybrid with a share of 1/ε∞ = 0.177 of exact exchange (with ε∞ from r²SCAN in our DFT code); the meta-GGA r²SCAN; or the GGA PBEsol. With less exact exchange a trapped carrier tends to spread further. The cell has 130 sites, on r²SCAN's lattice from our DFT code, with the Γ point alone, a cutoff of 400 eV and the PAW files O, Ru_sv_GW, Sr_sv_GW and Ti_sv. The starting structure and the spin came from an earlier search over sites, shapes and spins, in r²SCAN and HSE06 in our DFT code. HSE06 relaxed it at that spin, aiming at forces under 0.05 eV/Å. Each method was then made self-consistent at that one structure and spin, from HSE06's orbitals. The contact term includes VASP's perturbative term for the core's polarisation at O, Ru and Ti, which VASP finds with a GGA's potential in every method. It leaves out the frozen core's polarisation at Sr. No zero-field splitting is given, since this method can't give one for spins on heavier atoms or on separate anions. The calculation is scalar-relativistic, with no spin–orbit coupling, and so has no g shift and no orbital term. It has no vibrations either. Nuclear spins, moments and abundances are from EasySpin's table, after Stone (IAEA INDC(NDS)-0658 and 0650).", "lab_check": "For transition-metal guests' own nuclei, the method missed its check against 28 measured couplings: HSE06's median error in a coupling's size was 39%, with 8 within 30%. DD-PBE0's was 39%, r²SCAN's 51% and PBEsol's 48%. Even the 16 d³ and d⁵ ions of V to Fe, which have little orbital moment, were all too small in size in HSE06, by 30 to 57%. The 5 d⁷ and d⁸ ions of Co, Ni and Cu, whose orbital term is left out, were all too large, by 15 to 216%. For nuclei other than transition-metal guests' own, the method passed its check against 73 measured couplings of 45 centres: HSE06's median error in a coupling's size was 7%, with 65 within 30%. DD-PBE0's was 7%, r²SCAN's 10% and PBEsol's 19%. HSE06's median error in 16 measured quadrupole couplings' sizes was 8%, and 58 of 71 centres had the point group of their source's model. Signs weren't checked, and many of the measured values were read from abstracts or from others' tables. Another 8 measured centres have no finished calculation.", "known_error": "In tests in HSE06 on a few centres, the largest coupling of the atom with the most spin changed by up to 7% in a cell twice as large (5 centres, in SiC, AlN, Si₃N₄ and HfO₂), by up to 3% with a higher cutoff and finer grids (9 centres), and by under 1% when relaxed further (10). In the first two of those tests, weaker couplings changed by up to 11% and 6%. All of those were at the Γ point. For five more centres in smaller cells of InGaZnO₄, In₂O₃ and ZnO, three of them at a mean-value point, the higher cutoff and finer grids changed none by over 4%. In narrower gaps the spin reaches further, and the errors are larger: for Se⁺ in Si, in PBEsol, 512 sites on a mesh changed the nearest Si's coupling by about 20%, and a weaker one by over a factor of two. Each PAW file was tested on a few small radicals or free ions, against all-electron X2C in PySCF in the same functional, with the coupling's operator by our own code. Each isotope below has VASP's error in a for the worst test with s-like spin, and for the worst with pure p or d spin, whose a comes from polarisation alone, where there was such a test. Those errors are percentages of the all-electron HSE06 value, and a positive one lies on the side away from zero. With p or d spin, much of r²SCAN's and PBEsol's difference from HSE06 in a is this error in the core's treatment, so b and the atoms' spins compare the functionals more fairly. The field gradients weren't tested in that way. Quadrupole couplings of B, Zn, Ga, Ge and In may be somewhat off. Searching 47 defects again, with three times the random moves, found a state that was over 0.1 eV lower at 5 of their 154 stable charges (3%), all in oxides.", "definitions": "Couplings are for H = S·A·I, with the state's whole spin S, and include the sign of the isotope's magnetic moment. The isotropic part a is the contact term. The axial part b is half of the dipolar principal value of largest size, so an axial tensor has a + 2b along its axis and a − b across it. At g = 2, 28.0 MHz splits a line by 1 mT. Vzz is the electric field gradient's principal value of largest size, and η is |Vxx − Vyy|/|Vzz|. In the methods other than HSE06, b and Vzz are from the principal values whose axes lie nearest to HSE06's. An atom's spin is the net spin, in electrons, of all the space that is nearer to it than to any other atom, so a vacancy's is shared among its neighbours. The parts by angular momentum are those within its PAW sphere, which misses much of a diffuse orbital and can take in some of a neighbour's. Places are in Å from the defect's middle. They and the axes are in the Cartesian frame of the primitive cell below. A small v is a vacancy.", "notes": ["Spin lies in the d shell of Ru. Except in high-spin d⁵ and octahedral d³, the missing orbital term can change its couplings by up to a factor of three, or even their sign.", "A list of an atom's neighbours stops at twelve, so more can lie within its range of lengths.", "The quadrupole coupling of Ru may be somewhat off, through its PAW file.", "In the search for starts, HSE06's perfect cell of this host gained energy by distorting, so some of the distortion here may be the host's own."], "structure_in_HSE06": {"in_words": "One Ru lies on a 6-fold site of Ti, with 6 O at 1.86 to 1.97 Å.", "atoms_as_element_x_y_z_spin": ["Ru 0.00 0.00 0.00 1.30", "O -1.36 -1.26 -0.07 0.10", "O -1.24 1.38 -0.01 0.09", "O 1.28 -1.37 -0.04 0.08", "O 1.39 1.26 0.01 0.09", "O -0.01 -0.03 1.91 0.18", "O 0.03 0.03 -1.97 0.09", "Sr 2.75 0.00 -1.96 0.00", "Sr -0.01 -2.78 -1.95 0.00", "Sr 2.74 -0.01 2.01 0.00", "Sr -0.03 2.80 -1.96 0.00", "Sr -2.81 0.02 -1.96 0.00", "Sr -0.03 2.78 2.00 0.00", "Sr -0.02 -2.79 2.01 0.00", "Sr -2.79 -0.01 2.01 0.00"]}, "spin_on_all_atoms_by_element": {"HSE06": {"O": 0.69, "Ru": 1.3, "Sr": 0.01, "Ti": 0.0}, "DD-PBE0": {"O": 0.72, "Ru": 1.26, "Sr": 0.01, "Ti": 0.01}, "r²SCAN": {"O": 0.71, "Ru": 1.25, "Sr": 0.02, "Ti": 0.02}, "PBEsol": {"O": 0.81, "Ru": 1.11, "Sr": 0.03, "Ti": 0.05}}, "isotopes": {"¹⁰¹Ru": {"I": "5/2", "γ/2π_MHz/T": -2.195, "Q_barn": 0.46, "natural_abundance_percent": 17.06, "tests_on_radicals": {"with pure d spin": {"all_electron_a_in_HSE06_MHz": 149, "VASP's_error_percent": {"HSE06": 1, "r²SCAN": 4, "PBEsol": 0}}}}, "¹⁷O": {"I": "5/2", "γ/2π_MHz/T": -5.774, "Q_barn": -0.0256, "natural_abundance_percent": 0.038, "tests_on_radicals": {"with s-like spin": {"all_electron_a_in_HSE06_MHz": -275, "VASP's_error_percent": {"HSE06": 3, "r²SCAN": 15, "PBEsol": 6}}, "with pure p spin": {"all_electron_a_in_HSE06_MHz": -58.8, "VASP's_error_percent": {"HSE06": 5, "r²SCAN": 69, "PBEsol": 19}}, "VASP's_error_in_b_in_HSE06_percent": 2}}, "⁸⁷Sr": {"I": "9/2", "γ/2π_MHz/T": -1.851, "Q_barn": 0.305, "natural_abundance_percent": 7.0, "tests_on_radicals": {"with s-like spin": {"all_electron_a_in_HSE06_MHz": -405, "VASP's_error_percent": {"HSE06": -2, "r²SCAN": 24, "PBEsol": -1}}, "VASP's_error_in_b_in_HSE06_percent": 8}}, "⁴⁷Ti": {"I": "5/2", "γ/2π_MHz/T": -2.404, "Q_barn": 0.302, "natural_abundance_percent": 7.44, "tests_on_radicals": {"with pure d spin": {"all_electron_a_in_HSE06_MHz": 54.8, "VASP's_error_percent": {"HSE06": 21, "r²SCAN": -7}}, "with s-like spin": {"all_electron_a_in_HSE06_MHz": -40.1, "VASP's_error_percent": {"HSE06": -18, "r²SCAN": 28, "PBEsol": -20}}, "VASP's_error_in_b_in_HSE06_percent": 6}}}, "about_the_shells": "No symmetry was imposed on the runs. The approximate point group has those of the crystal's operations that keep the nearby atoms within 0.07 Å (0.2 Å in a flexible network, if its bonds match), and the main spins and their couplings within 15%, in HSE06 or on a mesh if one was run. Spins and tensors are averaged over it, since the supercell and its k-point often have less symmetry than the defect. Where they split like nuclei by more than that, the group found is too low. A shell is the nuclei of one element that lie about as far from the defect's middle and whose principal values match within about 5% of the largest, by symmetry or by chance. Its values are their mean, and its place, neighbours and axis are those of one of them. Only the defect's own atoms, those with the most spin and the most strongly coupled are given, and none that lies nearly as close to the defect's image in the next cell. The values are for one frozen structure, whose spin can be gathered on fewer atoms than ESR finds. A real centre that hops or tunnels between like distortions shows their average, and one on another of the host's sites may differ.", "approximate_point_group": "C1", "shells": [{"nucleus": "¹⁰¹Ru", "count": 1, "role": "the defect's own and the one with the most spin in HSE06", "place_Å": "0.00 0.00 0.00", "neighbours": "6 O at 1.86 to 1.97 Å", "spin_on_each_atom": {"HSE06": 1.301, "DD-PBE0": 1.258, "r²SCAN": 1.247, "PBEsol": 1.112}, "spin_in_its_sphere_in_HSE06": {"s": 0.005, "p": 0.003, "d": 1.299}, "isotropic_a_MHz": {"HSE06": 68.0, "DD-PBE0": 64.4, "r²SCAN": 62.8, "PBEsol": 43.0}, "core's_part_of_a_in_HSE06_MHz": 20.3, "axial_b_MHz": {"HSE06": -15.4, "DD-PBE0": -15.0, "r²SCAN": -13.6, "PBEsol": -13.8}, "principal_values_in_HSE06_MHz": [83.5, 83.4, 37.2], "axis_of_b_in_HSE06": "-0.01 -0.02 1.00", "quadrupole_coupling_eQVzz/h_MHz": {"HSE06": -88.4, "DD-PBE0": -84.1, "r²SCAN": -69.9, "PBEsol": -69.8}, "η_in_HSE06": 0.06}, {"nucleus": "¹⁷O", "count": 2, "place_Å": "-1.24 1.38 -0.01", "from_the_nearest_atom_with_the_most_spin_Å": 1.86, "neighbours": "1 Ru at 1.86 Å, 1 Ti at 2.16 Å and 2 Sr at 2.70 to 2.74 Å", "spin_on_each_atom": {"HSE06": 0.095, "DD-PBE0": 0.1, "r²SCAN": 0.099, "PBEsol": 0.112}, "spin_in_its_sphere_in_HSE06": {"s": 0.001, "p": 0.071}, "isotropic_a_MHz": {"HSE06": -3.68, "DD-PBE0": -2.97, "r²SCAN": -6.01, "PBEsol": -1.29}, "core's_part_of_a_in_HSE06_MHz": 6.31, "axial_b_MHz": {"HSE06": -10.7, "DD-PBE0": -10.5, "r²SCAN": -10.1, "PBEsol": -9.68}, "principal_values_in_HSE06_MHz": [-25.1, 8.95, 5.08], "axis_of_b_in_HSE06": "-0.06 0.04 1.00", "quadrupole_coupling_eQVzz/h_MHz": {"HSE06": 3.23, "DD-PBE0": 3.1, "r²SCAN": 3.01, "PBEsol": 2.66}, "η_in_HSE06": 0.81}, {"nucleus": "¹⁷O", "count": 1, "place_Å": "1.28 -1.37 -0.04", "from_the_nearest_atom_with_the_most_spin_Å": 1.87, "neighbours": "1 Ru at 1.87 Å, 1 Ti at 2.12 Å and 3 Sr at 2.71 to 2.81 Å", "spin_on_each_atom": {"HSE06": 0.084, "DD-PBE0": 0.089, "r²SCAN": 0.087, "PBEsol": 0.1}, "spin_in_its_sphere_in_HSE06": {"s": 0.001, "p": 0.062}, "isotropic_a_MHz": {"HSE06": -3.21, "DD-PBE0": -2.55, "r²SCAN": -5.22, "PBEsol": -1.02}, "core's_part_of_a_in_HSE06_MHz": 5.5, "axial_b_MHz": {"HSE06": -9.71, "DD-PBE0": -9.53, "r²SCAN": -9.22, "PBEsol": -8.72}, "principal_values_in_HSE06_MHz": [-22.6, 8.5, 4.5], "axis_of_b_in_HSE06": "0.05 -0.08 1.00", "quadrupole_coupling_eQVzz/h_MHz": {"HSE06": 3.1, "DD-PBE0": 2.97, "r²SCAN": 2.89, "PBEsol": 2.55}, "η_in_HSE06": 0.98}, {"nucleus": "¹⁷O", "count": 1, "place_Å": "1.39 1.26 0.01", "from_the_nearest_atom_with_the_most_spin_Å": 1.88, "neighbours": "1 Ru at 1.88 Å, 1 Ti at 2.12 Å and 2 Sr at 2.70 to 2.73 Å", "spin_on_each_atom": {"HSE06": 0.09, "DD-PBE0": 0.094, "r²SCAN": 0.092, "PBEsol": 0.101}, "spin_in_its_sphere_in_HSE06": {"s": 0.001, "p": 0.068}, "isotropic_a_MHz": {"HSE06": -3.54, "DD-PBE0": -2.83, "r²SCAN": -5.66, "PBEsol": -1.14}, "core's_part_of_a_in_HSE06_MHz": 5.93, "axial_b_MHz": {"HSE06": -9.29, "DD-PBE0": -9.14, "r²SCAN": -8.82, "PBEsol": -8.42}, "principal_values_in_HSE06_MHz": [-22.1, 6.82, 4.68], "axis_of_b_in_HSE06": "0.07 0.05 1.00", "quadrupole_coupling_eQVzz/h_MHz": {"HSE06": -3.21, "DD-PBE0": -3.07, "r²SCAN": -2.93, "PBEsol": -2.64}, "η_in_HSE06": 0.84}, {"nucleus": "¹⁷O", "count": 1, "place_Å": "-0.01 -0.03 1.91", "from_the_nearest_atom_with_the_most_spin_Å": 1.91, "neighbours": "1 Ru at 1.91 Å, 1 Ti at 2.09 Å and 3 Sr at 2.75 to 2.79 Å", "spin_on_each_atom": {"HSE06": 0.178, "DD-PBE0": 0.182, "r²SCAN": 0.184, "PBEsol": 0.188}, "spin_in_its_sphere_in_HSE06": {"s": 0.003, "p": 0.137}, "isotropic_a_MHz": {"HSE06": -5.92, "DD-PBE0": -4.65, "r²SCAN": -9.9, "PBEsol": -1.96}, "core's_part_of_a_in_HSE06_MHz": 11.7, "axial_b_MHz": {"HSE06": 7.66, "DD-PBE0": 7.56, "r²SCAN": 7.11, "PBEsol": 7.01}, "principal_values_in_HSE06_MHz": [-14.3, -12.9, 9.4], "axis_of_b_in_HSE06": "0.02 -0.02 1.00", "quadrupole_coupling_eQVzz/h_MHz": {"HSE06": -5.08, "DD-PBE0": -4.87, "r²SCAN": -4.69, "PBEsol": -4.24}, "η_in_HSE06": 0.02}, {"nucleus": "¹⁷O", "count": 1, "place_Å": "0.03 0.03 -1.97", "from_the_nearest_atom_with_the_most_spin_Å": 1.97, "neighbours": "1 Ti at 1.96 Å, 1 Ru at 1.97 Å and 2 Sr at 2.72 to 2.76 Å", "spin_on_each_atom": {"HSE06": 0.088, "DD-PBE0": 0.09, "r²SCAN": 0.093, "PBEsol": 0.092}, "spin_in_its_sphere_in_HSE06": {"s": 0.001, "p": 0.062}, "isotropic_a_MHz": {"HSE06": -1.32, "DD-PBE0": -0.82, "r²SCAN": -3.93, "PBEsol": 0.35}, "core's_part_of_a_in_HSE06_MHz": 5.34, "axial_b_MHz": {"HSE06": 3.84, "DD-PBE0": 3.74, "r²SCAN": 3.51, "PBEsol": 3.31}, "principal_values_in_HSE06_MHz": [6.36, -5.32, -5.01], "axis_of_b_in_HSE06": "-0.06 0.00 1.00", "quadrupole_coupling_eQVzz/h_MHz": {"HSE06": -4.5, "DD-PBE0": -4.3, "r²SCAN": -4.08, "PBEsol": -3.67}, "η_in_HSE06": 0.02}, {"nucleus": "⁸⁷Sr", "count": 1, "place_Å": "2.74 -0.01 2.01", "from_the_nearest_atom_with_the_most_spin_Å": 3.4, "neighbours": "12 O at 2.65 to 2.86 Å", "spin_on_each_atom": {"HSE06": 0.002, "DD-PBE0": 0.002, "r²SCAN": 0.002, "PBEsol": 0.004}, "spin_in_its_sphere_in_HSE06": {"s": 0.001}, "isotropic_a_MHz": {"HSE06": -0.75, "DD-PBE0": -0.87, "r²SCAN": -1.24, "PBEsol": -1.15}, "axial_b_MHz": {"HSE06": -0.19, "DD-PBE0": -0.2, "r²SCAN": -0.19, "PBEsol": -0.23}, "principal_values_in_HSE06_MHz": [-1.12, -0.62, -0.51], "axis_of_b_in_HSE06": "0.91 -0.16 0.38", "quadrupole_coupling_eQVzz/h_MHz": {"HSE06": 10.6, "DD-PBE0": 10.5, "r²SCAN": 10.2, "PBEsol": 10.2}, "η_in_HSE06": 0.11}, {"nucleus": "⁴⁷Ti", "count": 1, "place_Å": "-0.03 0.04 -3.93", "from_the_nearest_atom_with_the_most_spin_Å": 3.93, "neighbours": "6 O at 1.88 to 2.01 Å", "spin_on_each_atom": {"HSE06": 0.0, "DD-PBE0": 0.001, "r²SCAN": 0.003, "PBEsol": 0.009}, "spin_in_its_sphere_in_HSE06": {"p": -0.001}, "isotropic_a_MHz": {"HSE06": 0.65, "DD-PBE0": 0.64, "r²SCAN": 0.74, "PBEsol": 0.72}, "core's_part_of_a_in_HSE06_MHz": -0.02, "axial_b_MHz": {"HSE06": -0.01, "DD-PBE0": -0.02, "r²SCAN": -0.04, "PBEsol": -0.05}, "principal_values_in_HSE06_MHz": [0.67, 0.66, 0.63], "quadrupole_coupling_eQVzz/h_MHz": {"HSE06": 9.38, "DD-PBE0": 9.26, "r²SCAN": 8.87, "PBEsol": 9.16}, "η_in_HSE06": 0.89}], "agreement_between_methods": {"about": "Each is against HSE06. The overlap is 1 − Σ|s − s′|/Σ(|s| + |s′|) over all atoms, and is 1 where their spins are the same. The counts and the mean are over the shells above that have a principal value of 5 MHz or more in HSE06, and the mean is of the changes' sizes, in the principal value whose axis lies nearest to that of HSE06's largest.", "DD-PBE0": {"overlap_of_the_atoms'_spins": 0.98, "shells_with_the_same_sign_of_a": "6 of 6", "same_strongest_shell": true, "mean_change_in_the_largest_principal_value_percent": 5}, "r²SCAN": {"overlap_of_the_atoms'_spins": 0.97, "shells_with_the_same_sign_of_a": "6 of 6", "same_strongest_shell": true, "mean_change_in_the_largest_principal_value_percent": 16}, "PBEsol": {"overlap_of_the_atoms'_spins": 0.91, "shells_with_the_same_sign_of_a": "5 of 6", "same_strongest_shell": true, "mean_change_in_the_largest_principal_value_percent": 21}}, "host_crystal": {"space_group": "I4/mcm", "primitive_cell_Å": ["-5.5178 0.0000 0.0000", "0.0000 -5.5178 0.0000", "2.7589 2.7589 3.9129"], "supercell_matrix": [[-2, 1, 0], [-1, -1, 1], [2, 1, 3]], "nearest_image_Å": 12.3}, "run_times": ["a rough start in PBEsol or PBEsol+U, an HSE06 relaxation, and the couplings in HSE06 and then in the three other methods, in VASP (130 atoms): 6,295 s on 16 vCPUs (Intel Xeon)."]}